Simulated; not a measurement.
{"molecule": "VCl3(SMe)", "what": "The cross section and rate for the ionisation of trichloro(methanethiolato)vanadium by electrons, with its polarisability, in the gas", "formula": "CH3Cl3SV", "ligands": {"SMe": "methanethiolato"}, "about": "Each species is calculated as one molecule in vacuum, in its lowest form found. Molecules are chosen to fill series, and some have never been made.", "series": ["The ions of MCl3(SMe), in the gas", "The ions of VCl3X, in the gas", "The ions of VCl₄₋ₙ(SMe)ₙ, in the gas"], "method": {"structure": "The lowest form found of the neutral, a doublet, from starts that the learned potential OrbMol-v2 proposed. It was relaxed in ωB97X-D3(BJ), in PySCF.", "cross_section": "The binary-encounter-Bethe (BEB) model of Kim and Rudd (Phys. Rev. A 50, 3954), a formula with no fitted constant, on the binding and kinetic energies of Hartree–Fock orbitals from PySCF 2.15.1. Those are in def2-TZVP. The level with the largest share (47%) of the orbital that ωB97X-D3(BJ)'s ion lacks is moved to ωB97M-V's vertical ionisation energy, as is any that lies above that, and the others keep Hartree–Fock's energies, which are often too deep. The rates depend strongly on those levels, so they're rougher than the peak. It's the total over all the ions that a collision gives, but leaves out excitation followed by autoionisation. Orbitals of like energies are listed together. Atoms beyond Ne have that basis uncontracted, and SBKJC core potentials, after Huo and Kim (Chem. Phys. Lett. 319, 576). Ionisation from those cores is left out.", "on_G₀W₀'s_levels": "The same sum, on ωB97X-D3(BJ)'s orbitals in that basis, with their binding energies from PySCF's G₀W₀ (density-fitted, by analytic continuation), and with no level moved. Each estimates a band of the photoelectron spectrum, without spin–orbit coupling, though beyond about 20 eV a real band often breaks up into satellites. Levels that DFT puts deeper than 40 eV only keep DFT's energies, and are marked so. A level's make-up is Löwdin's, in the free atoms' orbitals. Each spin has levels of its own, which only roughly stand for the ion's multiplets.", "dipole_and_polarisability": "ωB97M-V without its VV10 term, in PySCF, with all electrons in x2c-TZVPPall and diffuse functions. The polarisability is the electronic part alone, from the dipole in small static fields."}, "checks_against_measurements": ["On 1 measured peak cross section of a transition metal's compound, BEB on Hartree–Fock's levels is off by 0.30 Å² (2.0%), but that is too few to judge. BEB on G₀W₀'s levels is off by 9.7%.", "The rates, and the cross sections away from the peak, aren't checked.", "On 23 measured first photoelectron bands of transition metals' compounds (mostly closed shells), G₀W₀ is off by a mean of 0.25 eV (2.6%) and at most 0.7 eV, which passes the limit of 5% that was set beforehand. Their deeper levels aren't checked.", "On 16 measured polarisabilities (of hydrides, halides, three metallocenes and OsO4), ωB97M-V is off by a mean of 0.31 Å³ (3.6%), which passes the limit of 6% that was set beforehand, as do its trends. It had no case like this one, so this counts as unchecked."], "doubts": ["Some of these results are doubtful; see the notes after them."], "vertical_ionisation_energy_eV": {"ωB97M-V": 9.13, "PBE0-D3(BJ)": 8.88, "r²SCAN-D4": 8.37, "B2GP-PLYP-D3(BJ)": 7.87, "CCSD(T)": 8.47}, "Hartree–Fock_orbitals_[binding_eV,kinetic_eV,electrons]": [[11.6, 43.1, 2, "moved to the ionisation energy"], [11.7, 25.2, 2], [12.2, 23.5, 2], [12.7, 23.6, 3], [12.9, 22.7, 3], [13.5, 29.7, 4], [13.6, 32.4, 2], [14.3, 24.4, 2], [14.6, 23.5, 1], [15.5, 47.5, 1], [16.1, 25.5, 1], [16.4, 100.8, 1], [17.2, 85.8, 1], [17.7, 31.9, 1], [18.1, 28.5, 1], [18.3, 24.4, 2], [24.4, 23.7, 1], [25.8, 28.1, 1], [28.8, 16.1, 6], [29.9, 24.8, 1], [31.1, 20.1, 1], [55.3, 73.9, 3], [60.5, 74.8, 3], [88.4, 41.0, 1], [92.7, 41.2, 1], [308.1, 435.9, 2]], "BEB_cross_section_Å²": {"10 eV": 0.118, "12 eV": 0.424, "15 eV": 2.3, "20 eV": 6.51, "30 eV": 12.2, "50 eV": 17.0, "70 eV": 17.9, "100 eV": 17.4, "200 eV": 13.7, "500 eV": 8.04, "1000 eV": 4.87}, "its_peak": {"eV": 73, "Å²": 17.9}, "BEB_rate_coefficient_for_Maxwellian_electrons_m³_per_s": {"kT = 2 eV": {"with_the_methods'_highest_and_lowest_ionisation_energies": [6e-16]}, "kT = 3 eV": {"with_the_methods'_highest_and_lowest_ionisation_energies": [4.2e-15]}, "kT = 5 eV": {"with_the_methods'_highest_and_lowest_ionisation_energies": [2.6e-14]}, "kT = 10 eV": {"with_the_methods'_highest_and_lowest_ionisation_energies": [1.3e-13]}}, "on_G₀W₀'s_levels": {"G₀W₀_levels_[binding_eV,kinetic_eV,electrons,make-up]": [[9.5, 89.1, 1, "48% Cl 3p, 42% V 3d"], [10.0, 30.4, 1, "60% S 3p, 23% Cl 3p"], [10.2, 25.6, 1, "68% S 3p, 20% Cl 3p"], [11.3, 33.6, 2, "60% S 3p"], [11.5, 24.6, 2, "100% Cl 3p"], [12.0, 28.5, 2, "81% Cl 3p"], [12.3, 25.3, 3, "84% Cl 3p"], [12.6, 26.4, 3, "87% Cl 3p"], [12.7, 31.3, 1, "77% Cl 3p"], [13.0, 40.2, 2, "60% Cl 3p, 20% V 3d"], [13.2, 39.7, 3, "76% Cl 3p, 20% V 3d"], [13.6, 31.7, 2, "66% Cl 3p"], [13.7, 47.7, 1, "32% V 3d, 26% S 3p"], [13.8, 25.1, 1, "38% Cl 3p, 27% S 3p"], [15.7, 25.4, 4, "55% C 2p, 29% H 1s"], [20.8, 26.2, 2, "40% S 3s"], [24.8, 23.8, 2, "32% S 3s, 30% C 2s"], [24.9, 16.4, 6, "88% Cl 3s"], [50.3, 73.9, 2, "98% V 3p", "DFT's"], [51.8, 74.4, 4, "99% V 3p", "DFT's"], [78.9, 40.9, 2, "98% V 3s", "DFT's"], [281.0, 435.5, 2, "99% C 1s", "DFT's"]], "BEB_cross_section_Å²": {"10 eV": 0.0189, "12 eV": 0.493, "15 eV": 3.1, "20 eV": 8.01, "30 eV": 14.5, "50 eV": 19.6, "70 eV": 20.5, "100 eV": 19.7, "200 eV": 15.4, "500 eV": 8.96, "1000 eV": 5.4}, "its_peak": {"eV": 70, "Å²": 20.5}, "BEB_rate_coefficient_for_Maxwellian_electrons_m³_per_s": {"kT = 2 eV": 4.4e-16, "kT = 3 eV": 4e-15, "kT = 5 eV": 2.8e-14, "kT = 10 eV": 1.5e-13}, "agreement": "Its first level, at 9.46 eV, is 4% above ωB97M-V's vertical ionisation energy. Its peak is 14% above that on Hartree–Fock's levels, and its rate at kT = 3 eV is 24% above theirs."}, "in_ωB97M-V": {"dipole_moment_D": 2.67, "mean_polarisability_Å³": 17.4}, "atoms_in_ωB97X-D3(BJ)_Å": "V 0.000 0.000 0.000; Cl -0.329 1.221 1.725; Cl -1.589 -1.383 -0.340; Cl 0.545 1.069 -1.771; C 2.970 -0.014 0.763; S 1.673 -1.249 0.477; H 2.696 0.624 1.603; H 3.114 0.590 -0.133; H 3.890 -0.551 0.994", "notes_on_the_results": {"doubts": ["Hartree–Fock's electronic state is only partly like DFT's, so the sum on its levels is rougher than usual.", "ωB97M-V is 0.66 eV from CCSD(T) for the vertical ionisation energy, so the main value is unsure.", "CCSD(T) is unsure, since its triples move it by 1.05 eV for the vertical ionisation energy."]}, "run_times": ["ωB97X-D3(BJ) relaxations of a neutral species, with its vibrations, and its single points in four functionals and with spin–orbit coupling, and its ions at that structure, its Hartree–Fock orbitals and its dipole in small fields, in PySCF (9 atoms): 1,559 s on 8 vCPUs (AMD EPYC).", "ωB97X-D3(BJ) single points of a neutral and its cation, with the neutral's Hartree–Fock orbitals and G0W0 levels, in PySCF (9 atoms): 246 s on 4 vCPUs (Intel Xeon)."]}